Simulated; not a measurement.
{"film": "amorphous In₂O₃", "defect": "two H in an oxygen vacancy", "series": "Pairs of H in oxygen vacancies in amorphous In₂O₃, from site to site", "method": "Plane-wave PAW DFT in our DFT code, at the one k-point (¼, ¼, ¼) and at the film's own fixed lattice. r²SCAN found the structures, with the middle of a smooth cutoff at 330 eV in the searches and then at 540 eV. HSE06, DD-PBE0 and HISS are single points at those structures, at 510 eV. DD-PBE0 has 1/ε∞ = 0.243 of exact exchange, by the film's calculated ε∞, and HISS is a double range-separated hybrid. An even number of electrons was relaxed without spin, and then tested for a lower magnetic state in r²SCAN, but in the hybrids only at saddles with a narrow gap. \"HSE06, relaxed\" is no single point, but has each structure converged again in HSE06. At each charge DFT relaxed starting structures about the site, and for a full shell that stayed there a learned potential proposed more. The lowest form at the site was taken, which needn't be the lowest in the cell. Where hops were searched, it then settled, step by step, into any lower minimum that it reaches with its electrons kept, either over less than 0.2 eV or, if that minimum is no hop away, by a way no higher than its lowest hop. Values are for the settled form unless they say otherwise. At charge 0 only forms with both H on metals were searched, and others may lie lower. At +2, which was searched less widely, the pair is H₂, or one H on metal with a hydroxyl near it. A formation energy has the Fermi level at the conduction edge, counts O from ½O₂ and H from ½H₂ at rest, and has Kumagai and Oba's correction for a charge's images. A level (q/q′) is the Fermi level at which those charges tie. Levels are counted from the same method's conduction edge in the perfect cell, with its atoms at rest, so a negative one is in the gap and a positive one in the band. That edge is at Γ, from a 2×2×2 mesh. Electrons that spread over more than a quarter of the atoms are the band's, and give no value. Atoms' shares and charges, lengths and harmonic wavenumbers are r²SCAN's. A free energy adds the ideal gas and three modes for each atom that comes or goes, and no other change in the film's vibrations or edges. To see whether the glass itself had relaxed, each full shell's form was undone, with any missing O put back in the best of up to 25 holes. A form one hop away wasn't, and may include such a gain. It's the end of one of the lowest few hops, and others may end lower. In, Ga and Zn count as bonded to O within 2.65, 2.35 and 2.5 Å, and to H within 2.45, 2.2 and 2.25. A bond to O is broken or made if it passes that by 0.15 Å on both sides. Coordinates are in Å from the O, the vacant site, the H or the middle of two H.", "film's_making": "The film is modelled by 7 cubic, periodic and stoichiometric cells of 180 atoms, with no surface and no hydrogen of their own. A learned potential cooled each from a melt, at 30 K/ps from 1,900 to 700 K, at no pressure. Most compositions were cooled more slowly, but those like this one then tend to crystallise. 5 more of this film's cells were dropped for beginning to crystallise. r²SCAN relaxed the cells to zero pressure, though a cube keeps a shear stress of about 1 GPa, and aged them: it put a vacancy (neutral, and +2) or a proton at each O, or a hydride beside each metal atom, relaxed, undid that and relaxed again, and kept any form that was over 0.04 eV lower with no O–O or metal–metal bond. A wider search can still find lower ones. A sputtered or ALD film isn't made so, and its structure may differ.", "known_errors": "At 34 sites r²SCAN's search was repeated with twice the effort and another seed. Of their 60 forms, 49 kept their energy within 0.05 eV. Seven came out lower, by up to 0.4 eV (about 30% of r²SCAN's gap), and four higher, by up to 0.75. Forms in five compositions were relaxed again in cells eight times as large, in r²SCAN at the lower cutoff and with no new search. Some bare vacancies then gave their electrons to the band, and fell by 0.4 to 1.5 eV (30% of r²SCAN's gap or more), so the small cell can hold forms that a film wouldn't. They were all three neutral ones whose filled level lay within 0.3 eV of the conduction edge, three of 13 from there to 0.7, and seven of nine at +1 within 0.6, but none of 13 deeper forms. With electrons kept at the defect, 39 levels moved by 0.05 eV (root mean square; 4% of that gap), and 81 formation energies by 0.06, but 20 others, in which more than five atoms move over 0.5 Å, by 0.18 (15%). At the same structures, 16 r²SCAN levels differed in VASP by 0.04 eV, and 40 formation energies by 0.07 (root mean squares; 3 and 5% of the gap). From each method's conduction edge, 29 levels lay on average 0.57 eV higher in r²SCAN than in the RPA with G₀W₀'s edge, and 0.40 higher in HSE06 (19 and 14% of G₀W₀'s gap). DD-PBE0's and HISS's differed from the RPA's by 2 and 5% of it (root mean squares), though their gaps are 17% wider.", "lab_check": "We found no measured thermodynamic level or formation energy of this defect in an amorphous film, so those and their trends with composition are unchecked. HSE06's gap of amorphous InGaZnO₄ is 21% under measured ones, and DD-PBE0's and HISS's are 8 to 9% over.", "cell": {"atoms": "In72 O108", "side_Å": 13.44, "film's_density_g/cm³": 6.77}, "site": "cell 4, site 148 (In4), an O that was chosen at random, apart from its cell's others", "that_O_in_the_perfect_film": {"its_metals_(and_how_many_O_each_has)": "In at 2.05 Å (6 O), In at 2.11 Å (6 O), In at 2.20 Å (6 O), In at 2.23 Å (6 O)", "Bader_charge_e": -1.3, "electron's_potential_energy_over_the_mean_at_O_eV": -0.08, "atoms_within_3.5_Å_xyz": "O 0.00 0.00 0.00; In 1.43 -1.24 -0.79; In -0.40 1.10 1.76; In 0.28 1.75 -1.31; In -1.76 -0.86 -1.06; O 0.96 0.12 -2.59; O -1.74 0.99 -1.98; O -0.53 2.75 0.36; O -2.44 0.77 1.29; O -0.33 -2.54 -1.48; O -2.19 -2.12 0.54; O 1.33 -2.92 0.52; O -0.01 -0.23 3.28; O 2.20 2.39 -0.76; O 1.40 2.12 2.37"}, "cell's_gap_eV": {"r²SCAN": 0.99, "HSE06": 1.93, "DD-PBE0": 2.55, "HISS": 2.83, "HSE06, relaxed": 2.04}, "calculated_static_permittivity_in_the_correction": 15.9, "charges": [{"charge": "+2", "starting_structures": "31, of which 1 went to another place or bonding", "hydrogen_is": "one H on metal and a hydroxyl", "hydrogen": [{"nearest_O_Å": 2.778, "its_metals": "In at 1.93 Å (5 O), In at 2.00 Å (5 O), In at 2.41 Å (5 O)", "other_H_Å": 2.807, "Bader_charge_e": -0.5}, {"nearest_O_Å": 0.971, "next_O_Å": 2.28, "between_those_O_Å": 2.95, "nearest_O's_metals": "In at 2.17 Å (5 O), In at 2.19 Å (5 O), In at 2.61 Å (6 O)", "other_H_Å": 2.807, "Bader_charge_e": 0.59}], "from_the_chosen_site_Å": 1.61, "film's_change": {"furthest_move": "In by 0.30 Å", "bonds_made": "1 In–O"}, "atoms_within_3.5_Å_xyz": "H -0.03 0.63 -1.25; H 0.03 -0.63 1.25; O -0.41 0.12 1.67; In -0.72 1.74 0.27; O 0.87 -2.17 -0.84; O 2.45 -0.13 0.63; In 1.05 -0.62 -2.26; O 1.10 2.64 0.87; O -2.71 1.28 -0.23; In 1.95 1.13 2.16; O -2.53 -1.54 -0.98; In 2.22 -2.20 0.68; In -0.98 -3.13 -1.07; O 1.11 -2.30 2.38", "H's_wavenumbers_cm⁻¹": [3669, 1407, 909, 761, 602, 554], "formation_energy_eV": {"r²SCAN": 1.74, "HSE06": 1.74, "DD-PBE0": 2.3, "HISS": 2.66, "HSE06, relaxed": 1.81}, "of_which_the_images'_correction_in_r²SCAN_eV": 0.33, "to_add_for_a_free_energy_eV": {"for its O, against 0.2 bar of O₂": {"100 °C": -0.4}, "for its H, against 0.05 bar of H₂": {"100 °C": 0.72}, "note": "Those two gases can't be in equilibrium together. In H₂, water sets a far lower potential for O, which wasn't calculated."}}, {"charge": "+1", "starting_structures": "2, of which 1 trapped their charge elsewhere in the film and 1 gave electrons to the conduction band", "no_form": "r²SCAN found none here, and the hybrids weren't tried."}, {"charge": "0", "starting_structures": "38", "hydrogen_is": "two H on metals", "hydrogen": [{"nearest_O_Å": 2.794, "its_metals": "In at 1.90 Å (5 O), In at 2.07 Å (5 O), In at 2.35 Å (5 O)", "other_H_Å": 3.904, "Bader_charge_e": -0.5}, {"nearest_O_Å": 2.375, "its_metals": "In at 1.84 Å (6 O), In at 1.97 Å (5 O), In at 2.18 Å (5 O)", "other_H_Å": 3.904, "Bader_charge_e": -0.48}], "from_the_chosen_site_Å": 1.67, "film's_change": {"furthest_move": "O by 0.87 Å", "move_over_0.5_Å": "2 O", "bonds_broken": "1 In–O", "bonds_made": "2 In–O"}, "atoms_within_3.5_Å_xyz": "In -1.55 -0.39 0.11; O 1.45 0.74 -1.03; H 0.76 0.64 1.68; H -0.76 -0.64 -1.68; O -1.17 1.60 -0.28; O 0.11 -2.03 0.04; In 1.82 -0.59 0.69; In 0.79 2.43 0.15; In -0.35 0.99 -2.44; O -1.73 -1.47 1.93; In -0.74 -2.81 -1.72; O -2.61 -1.95 -0.91; O 2.76 -1.79 -0.86; O 1.75 -2.21 2.05", "H's_wavenumbers_cm⁻¹": [1615, 1383, 1010, 775, 762, 593], "formation_energy_eV": {"r²SCAN": 4.31, "HSE06": 4.13, "DD-PBE0": 4.13, "HISS": 4.39, "HSE06, relaxed": 4.15}, "a_lower_form_one_hop_away": {"hop": "H moves among the metals", "barrier_in_r²SCAN_eV": 0.92, "formation_energy_eV": {"r²SCAN": 4.0, "HSE06": 3.79, "DD-PBE0": 3.79, "HISS": 4.0, "HSE06, relaxed": 3.8}}, "formation_energy_at_the_chosen_site,_before_it_settles_eV": {"r²SCAN": 4.65, "HSE06": 4.53, "DD-PBE0": 4.53, "HISS": 4.82, "HSE06, relaxed": 4.54}, "to_add_for_a_free_energy_eV": {"for its O, against 0.2 bar of O₂": {"100 °C": -0.4}, "for its H, against 0.05 bar of H₂": {"100 °C": 0.61}, "note": "Those two gases can't be in equilibrium together. In H₂, water sets a far lower potential for O, which wasn't calculated."}}], "level_(+2/0)_from_the_conduction_edge_eV": {"r²SCAN": 1.28, "HSE06": 1.19, "DD-PBE0": 0.92, "HISS": 0.87, "HSE06, relaxed": 1.17}, "that_level_with_the_lower_forms_one_hop_away_eV": {"r²SCAN": 1.13, "HSE06": 1.02, "DD-PBE0": 0.75, "HISS": 0.67, "HSE06, relaxed": 1.0}, "stable_charge_at_the_conduction_edge,_before_any_hop": {"r²SCAN": "+2", "HSE06": "+2", "DD-PBE0": "+2", "HISS": "+2", "HSE06, relaxed": "+2"}, "those_methods_agree_on_it": true, "formation_energy_of_this_site's_vacancy_with_no_H,_before_any_settling_elsewhere,_by_charge_eV": {"+2": {"r²SCAN": 3.05, "HSE06": 3.06, "DD-PBE0": 3.63, "HISS": 4.15, "HSE06, relaxed": 3.14}, "0": {"r²SCAN": 3.57, "HSE06": 3.32, "DD-PBE0": 3.33, "HISS": 3.79, "HSE06, relaxed": 3.32}}, "energy_of_filling_it_from_H₂,_for_each_H,_with_electrons_at_the_conduction_edge_eV": {"from charge 0 to 0": {"r²SCAN": 0.54, "HSE06": 0.61, "DD-PBE0": 0.6, "HISS": 0.51, "HSE06, relaxed": 0.61}, "from charge +2 to 0": {"r²SCAN": 0.8, "HSE06": 0.74, "DD-PBE0": 0.45, "HISS": 0.33, "HSE06, relaxed": 0.7}}, "notes": ["At charge 0, it settled outside the places or the bonding that were searched, and the values are for where it went."], "note_on_the_runs": "A run of rough relaxations has up to four, with the time of all and the steps of the longest.", "run_times": ["rough r²SCAN relaxations of a search, in our DFT code, 42 runs (180 to 181 atoms): 71 to 887 s each on 8 vCPUs (AMD EPYC, Intel Xeon).", "relaxations with a learned potential, and not DFT, 2 runs (181 atoms): 7 to 9 s each on one shared H100.", "r²SCAN relaxation and single point, in our DFT code, 3 runs (181 atoms): 321 to 592 s each on 8 vCPUs (AMD EPYC, Intel Xeon).", "single points in HSE06, DD-PBE0, HISS, with the search for lower states, in our DFT code, 4 runs (180 to 181 atoms): 39 to 46 s each on one H200.", "HSE06 relaxation and single point, in our DFT code, 4 runs (180 to 181 atoms): 21 to 30 s each on one H200.", "r²SCAN force constants by finite differences, in our DFT code, 3 runs (180 to 181 atoms): 356 to 1,761 s each on 8 vCPUs (AMD EPYC, Intel Xeon).", "the molecule O₂ in each method, in our DFT code (2 atoms): 53 s on one H200.", "the molecule H₂ in each method, in our DFT code (2 atoms): 69 s on one H200.", "rough r²SCAN relaxations of a search, in our DFT code (180 atoms): 16 s on one H200.", "r²SCAN relaxation and single point, in our DFT code (180 atoms): 17 s on one H200.", "single points in r²SCAN, HSE06, DD-PBE0, HISS, with the search for lower states, in our DFT code (180 atoms): 139 s on one H200.", "single points in HSE06, with the search for lower states, in our DFT code (180 atoms): 42 s on one H200."]}